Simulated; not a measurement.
{"formula": "AgGaP2S6", "space_group": "C2", "property": "electronic permittivity and Born charges", "method": {"name": "HSE06 perturbation theory, with the ions held, on the structure from r²SCAN+rVV10", "program": "dft", "known_error": "In our tests of HSE06 on 19 crystals without moments, the electronic permittivity was typically 2% from the measured one, and at worst 35% too low."}, "notes": ["The indices and the reflectance, at normal incidence, hold well below the gap and above the vibrations, and the polarisability is by Clausius and Mossotti's relation. A single permittivity is a mean over directions, and the single index and the reflectance follow from the mean electronic permittivity. The principal indices are listed lowest first, and the birefringence is their spread.", "Tensors have x along a and y in the plane of a and b, and a Born tensor is that of the atom at its site's listed position, with a row for each direction of the field. An element's sites are numbered in the structure's order.", "The structure's stability wasn't tested in HSE06.", "The remaining notes are on the crystal's structure and ground state.", "r²SCAN+rVV10 puts Cu's and Ag's filled d levels too high, so such a compound's gap is typically 0.6 to 1.1 eV too narrow, and can close."], "caution": "Some of these results are doubtful; see the notes after them.", "structure": {"cell": {"a": 6.043, "b": 10.476, "c": 6.781, "beta": 106.72}, "sites": [["Ag", "2a", 0, 0, 0], ["Ga", "2a", 0, 0.6658, 0], ["P", "4c", 0.0554, 0.3333, 0.1706], ["S", "4c", 0.2174, 0.5035, 0.2537], ["S", "4c", 0.2316, 0.6796, 0.7493], ["S", "4c", 0.2431, 0.3163, 0.7492]], "relaxed_in": "r²SCAN+rVV10", "starting_structure": "a calculated one, made by putting other elements into a structure from the Materials Project or the Crystallography Open Database and relaxing it with the learned potential PET-OMat"}, "values": {"electronic_permittivity": 6.07, "refractive_index": 2.46, "principal_refractive_indices": [2.083, 2.633, 2.635], "birefringence": 0.552, "reflectance_below_the_gap": 0.179, "electronic_polarisability_Å3_per_formula_unit": 30.8, "electronic_permittivity_tensor": [[6.93, 0, -0.04], [0, 6.94, 0], [-0.04, 0, 4.34]], "born_charges_e": [{"site": "Ag", "mean": 1.21, "tensor": [[1.46, 0, -0.01], [0, 1.46, 0], [0.01, 0, 0.73]]}, {"site": "Ga", "mean": 3.5, "tensor": [[4.21, 0, -0.02], [0, 4.22, 0], [0.01, 0, 2.07]]}, {"site": "P", "mean": 2.19, "tensor": [[2.92, -0.52, -0.03], [0.48, 2.93, -0.01], [-0.05, -0.02, 0.71]]}, {"site": "S1", "mean": -1.51, "tensor": [[-1.46, -0.26, -0.09], [-0.29, -2.4, 0.22], [-0.04, 0.08, -0.67]]}, {"site": "S2", "mean": -1.5, "tensor": [[-1.92, -0.57, 0.24], [-0.52, -1.92, 0.03], [0.12, 0.01, -0.65]]}, {"site": "S3", "mean": -1.54, "tensor": [[-2.38, 0.24, -0.11], [0.27, -1.44, 0.2], [-0.04, 0.11, -0.79]]}]}, "ground_state": {"method": "r²SCAN+rVV10", "program": "dft", "energy_above_hull_meV_per_atom": 18, "magnetic_order": "none"}, "notes_on_the_results": {"notes": ["Light that passes straight through the layers has indices of 2.633 and 2.635, which differ by 0.002.", "Where the gap without exact exchange is narrow or closed, as it is here, HSE06's electronic permittivity can be far off.", "The remaining notes are on the crystal's structure and ground state.", "The crystal lies 18 meV per atom above another structure of this formula, one built by analogy with a form of AgGaP₂Se₆, in space group Pbca."]}, "run_times": {"this_property": ["HSE06 single point (10 atoms, 3×3×3 k-mesh): 17 s on 16 vCPUs (Intel Xeon).", "HSE06 DFPT permittivity and Born charges with their ground state (10 atoms, 3×3×3 k-mesh, further k-points of its own for the field's response): 3.4 min on 16 vCPUs (Intel Xeon).", "Together these used 59 vCPU-minutes."]}}